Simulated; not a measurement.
{"title": "Selective deposition: HfCl₄ [hafnium tetrachloride] on a layer of the inhibitor SiMe₂(NMe₂)₂ [bis(dimethylamino)dimethylsilane] on amorphous Al₂O₃ with 7.2 OH per nm²", "layer": {"each_molecule_binds_by": "SiMe₂(NMe₂)₂ + H* → SiC₄H₁₂N* + C₂H₇N", "molecules_in_the_full_cell": 2, "molecules_per_nm2": 1.8, "note": "The layer is taken as given here, whether or not it would form and last at a process's temperature."}, "notation": "A star marks what is bound to the surface, and an inhibitor's group is written as its formula in square brackets.", "series": [{"series": "Selective deposition: HfCl₄ [hafnium tetrachloride] on a layer of SiMe₂(NMe₂)₂ [bis(dimethylamino)dimethylsilane] on each surface", "what_changes": "the surface"}, {"series": "Selective deposition: each precursor on a layer of SiMe₂(NMe₂)₂ [bis(dimethylamino)dimethylsilane] on amorphous Al₂O₃ with 7.2 OH per nm²", "what_changes": "the precursor"}, {"series": "Selective deposition: HfCl₄ [hafnium tetrachloride] on a layer of each inhibitor on amorphous Al₂O₃ with 7.2 OH per nm²", "what_changes": "the inhibitor"}], "method": {"slab": "The slab was cut from a glass that the learned potential PET-MAD-S 1.6 quenched from the melt, and that r²SCAN+rVV10 relaxed to zero stress. Its lower part is held, and carries three split water molecules. That potential placed the water, and annealed the slab, and r²SCAN+rVV10 then chose among several forms. Learned potentials proposed the layer's packing. For this record DFT relaxed all but the 52 held atoms of the slab's 145 (Al₃₆Si₂C₈H₃₆N₂O₆₁), in a periodic cell of 10.36 by 10.70 Å at 90° (1.11 nm²) that is 30 Å high. Those atoms and that height are the full layer's.", "dft": "Plane-wave PAW DFT, with a cutoff of 540 eV (around which the plane waves fade out), the Γ point alone, Gaussian smearing of 0.01 eV and a dipole correction. Each gas is one molecule in a box, at the same cutoff. Structures were converged on r²SCAN+rVV10's own forces, to 0.05 eV/Å, or at worst 0.1, unless a doubt says otherwise, by our optimiser, in which a learned potential only chooses the next point. Each energy is then a single point with a search for lower electronic states, magnetic ones included. The values in HSE06-D3(BJ), optB88-vdW, rev-vdW-DF2 and ωB97M-V are such single points on r²SCAN+rVV10's structures, and not those methods' own minima or saddles.", "search": "The structures were proposed by the potential PET-MAD (PET-MAD-S 1.6, learned from r²SCAN without spin), with D3(BJ) added. For binding, the whole precursor was dropped on the layer from up to 32 starts, and the lowest were briefly annealed with the layer. A reaction's own start counts as bound too, unless the potential's way in to it has a hump that would hinder it. A lower start behind such a hump is noted, or listed as a reaction if it binds by over 1.8 eV. Each search's energies count from the lowest, in DFT, of a few forms of the layer alone, among them any lower one that it had itself made. These reactions were searched, unless a note says otherwise: the sort that is fastest on the clean face and up to two others, at the roomiest places that the layer leaves, and the likeliest of a few sorts of attack on the inhibitor. For each, the precursor was lowered into the layer from up to 32 starts, held with its bonds half made, and annealed. The lowest structures were climbed to saddles, or scanned along those bonds. Where the top was low, the precursor was also drawn back out by stages, to look for a higher point on its way in. DFT then converged the best path's top and its products, but didn't follow the path between them. A saddle has a negative curvature in DFT along the reacting bonds, and may have soft unstable motions besides. Where none was reached, the top is a structure that springs held, without the springs' energy, which can lie above or below the true saddle. Where the way in has a top too, the values are for the one whose free energy at 500 K is estimated to be higher, and each rate takes whichever is higher by its own method and temperature. A second learned potential also annealed some of the best structures, and its structure is used where DFT found that clearly lower. Where that had lowered a saddle much, its products were also relaxed from there, and are given if they're clearly lower. A lower pose or path, or another reaction altogether, may exist.", "states": "All of these are r²SCAN+rVV10's, unless a key names another method. An atom's number is its place in the cell, and a bonded neighbour is any atom within about 1.3 times the sum of the covalent radii, which at a saddle can be a mere contact. Energies count from the surface before the step, with any arriving gas far away. A slab's gap and edges are those of the whole thin slab at its k-points, surface states and underside included, so they aren't the material's own. The dipole is the whole cell's, and is positive where its positive end is on top. The room above a site is the mean distance to the inhibitors' nearest heavy atom from points 1.5, 3 and 4.5 Å above it, each counted up to 6 Å. Positions are those of the precursor and the atoms that hold it, with the vacuum along +z.", "rates": "Rates are by transition-state theory, from each named method's energies on r²SCAN+rVV10's structures, with a value for each temperature. The spread is the range of the methods' logarithms. rev-vdW-DF2 and optB88-vdW are close kin, so their agreement shows little. Gases are ideal, with their translation, rigid rotation, symmetry number and spin. Vibrations from the clean face are r²SCAN+rVV10's harmonic ones for the same sort of state without the inhibitor, so they leave out any entropy that crowding takes. Estimated vibrations come from a rule of ours, which turns a gas's rigid motions into soft vibrations and is fitted to calculated ones, so their prefactors are only typical ones. On 919 calculated states, most of them outside that fit, it misses the free energy's thermal part by 12% on average (about 13-fold in a rate at 280 °C), and by far more with bulky ligands, so it's shifted to match a like calculated state where there is one. Every site is taken to cover 0.2 nm², to match the calculated one, to ignore its neighbours and to trap each molecule that strikes it while it's empty. Desorption follows from that by detailed balance. “At once” marks a constant over kT/h, about 10¹³ s⁻¹, where this theory fails and no spread is given. A reaction's rate is how fast an unreacted site is converted for good, if that were its only reaction. A product can fall back until its by-product leaves, or until a further step uses it up, which is assumed to take a second. Only the time that a site spends unreacted is counted, so a rate can exceed that step's. The rate includes the wait for a molecule, so it can't exceed the collisions, and methods that all reach that limit may still differ on the barrier. Tunnelling, other conformers and a weakly bound molecule's free gliding are left out, so the spread isn't the whole error. These are single steps on an ideal face, and not rates of growth. An unbonded top on the way in has a loose molecule's estimate, plus 0.14 eV at 500 K, which is the mean excess of six such tops' own vibrations on oxides."}, "known_errors": ["This method's transition states missed our check against measurements: r²SCAN+rVV10 put 18 of 19, mostly of small molecules on silicon and metals, lower against the gas than experiments do, and was off by 0.38 eV on average (76% of their mean size, or 3.7 decades in a rate at 250 °C), and rev-vdW-DF2 by 0.30 eV (59%). A second check judged r²SCAN+rVV10's mean errors by pass marks that we fixed beforehand. Its measurements are mostly of small molecules, and its desorptions mostly of weakly bound ones, near 200 K. The 55 free-energy barriers to desorption from metals were 22% off, mostly too high, which passes, but is no better than guessing one value for all (rev-vdW-DF2 was 30% off, mostly too low, and misses). Without Au and Ag r²SCAN+rVV10's error is 32%, which would miss. The 31 on bare oxides and graphite were 18% off, which passes (rev-vdW-DF2 was 29% off, and misses). The 20 prefactors of desorption were 1.5 decades off, mostly too high, which only just passes, but is no better than guessing one value for all. The 16 free-energy barriers to a first reaction on metals were 26% off, mostly too low, which misses (rev-vdW-DF2 was 26% off, mostly too low, and misses). The 14 free-energy barriers to a layer's decomposition on metals were 51% off, mostly too high, which misses, and is no better than guessing one value for all (rev-vdW-DF2 was 50% off, and misses). The worst was four times too high, in a perfect layer that left its fragments no free site, and 3 more layers gave no value. The 10 chances that a precursor reacts at a collision were 4.2 decades off, too high in 8, which misses, and is no better than guessing one value for all (rev-vdW-DF2 was 4.0 decades off, too high in 8, and misses). About half of those references are our estimates from the dose that saturates a face, whereas the calculation is for its best site. The 12 chances that H₂ or CH₄ reacts at a collision with a metal were 1.6 decades off, too high in 12, which passes (rev-vdW-DF2 was 1.0 decades off, too high in 10, and passes). The 43 full layers' densities were 27% off, which misses. On metals the outcome was right for 42 of 43 molecules that react on heating, and 18 of 27 that leave whole, which misses. Another 5 of its slowest cases hadn't ended. No rate was checked for a precursor of Mo, Ru or Hf, on a native oxide, or for any precursor on a layer.", "The layer is one packing in a small periodic cell, on an ideal slab, and a missing molecule repeats in every cell. A real layer has a range of gaps, and boundaries and dirt, and can spread aside to make room. A co-reactant can also change it, as by hydrolysing a silane's remaining ligands. So these numbers don't say whether a real film grows. No barrier in a layer has been checked against a measurement.", "Forty cases on layers were searched again, from another seed and with twice the effort. In r²SCAN+rVV10, 76 bound states moved by 0.06 eV on average (5% of the binding), and three were lower by 0.2 to 0.9 eV. 126 reactions' tops moved by 0.15 eV (13% of their mean distance from the gas's level): 12 were lower by 0.2 to 1.3 eV, and 14 higher by 0.2 to 1.0. So the fastest rate at 250 °C moved over a hundredfold on 17 of 75 faces. Both searches share their potentials and their rules for sites, and can miss the same path.", "Outside the rates, energies are electronic ones, extrapolated to no smearing, with no zero-point, thermal or entropy terms and no spin–orbit coupling. They hold for this slab and coverage, and the slab's size wasn't varied for this case.", "These are calculated steps on ideal slabs, and no forecast of whether or where a film grows, even where the methods agree. A rule that we built on such steps called 22 of 50 published cases of selective deposition rightly (44%), where always saying “no selectivity” gets 25.", "The Al₂O₃ slab isn't in its lowest form. The values here count from the slab as it was prepared, unless they say otherwise."], "doubts": ["This is one patch of 1.1 nm² of one glass, whose sites differ from each other and from other patches'."], "on_the_full_layer": {"the_layer_alone": {"room_above_the_roomiest_site_Å": 3.2, "gap_eV": {"r²SCAN+rVV10": 3.34, "HSE06-D3(BJ)": 4.23}, "band_edges_from_the_vacuum_eV": {"r²SCAN+rVV10": {"highest_filled": -5.26, "lowest_empty": -1.92}, "HSE06-D3(BJ)": {"highest_filled": -5.93, "lowest_empty": -1.69}}, "dipole_e_Å": -0.13}, "binding": {"doubts": ["Some of these results are doubtful; see the notes after them."], "value": {"quantity": "adsorption energy of the whole precursor, which is negative where it binds", "eV": {"r²SCAN+rVV10": -1.46, "HSE06-D3(BJ)": -1.61, "optB88-vdW": -1.27, "rev-vdW-DF2": -1.0, "ωB97M-V": -1.76}, "agreement": "The slab's 5 methods with dispersion agree on the sign, and span 0.76 eV, or 52% of r²SCAN+rVV10's value."}, "held_by": "bonding of its Hf to the face's O, bonding of its Cl to the face's Al and hydrogen bonding of its Cl to the face's H", "shortest_distances_Å": {"its Cl to the face's Al": 2.84, "its Hf to the face's O": 2.11}, "height_of_its_Hf_above_the_undisturbed_layer's_highest_heavy_atom_Å": -1.3, "bader_charge_of_the_bound_molecule_e": -0.14, "changes_among_the_surface's_own_bonds": "O69–H107 formed, and O79–H107 parted", "notes_on_the_results": {"doubts": ["A proton of the surface has already moved in the bound state, from which no path was searched, so a barrier from it is an upper limit, and a rate that waits on it a lower one."]}}, "reactions": [{"sort": "exchange of its Cl with the face's O–H", "equation": "O–H* + HfCl₄ → O–HfCl₃* + HCl"}, {"sort": "an attack across the Si–O bond that anchors the inhibitor", "equation": "O–[C₄H₁₂NSi]* + HfCl₄ → O–HfCl₃* + [C₄H₁₂NSi]Cl"}], "not_searched": ["The clean face's reaction HfCl₄ → HfCl₃* + Cl* wasn't searched here."], "rates": {"celsius": [150, 250, 350], "gas_pressure_Pa": 10, "log10_collisions_with_a_site_per_second": [4.2, 4.1, 4.1], "the_whole_molecule": {"vibrations": "estimated", "entropy_of_adsorption_J_per_mol_K_at_250_C_and_1_bar": -175, "desorption": {"log10_prefactor_per_second_at_250_C": 17.0, "arrhenius_activation_energy_eV_at_250_C": {"r²SCAN+rVV10": 1.38, "rev-vdW-DF2": 0.92, "optB88-vdW": 1.19, "HSE06-D3(BJ)": 1.53, "ωB97M-V": 1.67}, "log10_rate_constant_per_second": {"r²SCAN+rVV10": [0.6, 3.8, 5.9], "rev-vdW-DF2": [6.0, 8.2, 9.6], "optB88-vdW": [2.9, 5.6, 7.4], "HSE06-D3(BJ)": [-1.2, 2.3, 4.7], "ωB97M-V": [-2.9, 0.9, 3.5], "spread": [8.9, 7.3, 6.1]}}, "log10_share_of_sites_taken_if_it_did_not_react": {"r²SCAN+rVV10": [0.0, -0.2, -1.8], "rev-vdW-DF2": [-1.9, -4.1, -5.5], "optB88-vdW": [0.0, -1.5, -3.4], "HSE06-D3(BJ)": [0.0, 0.0, -0.7], "ωB97M-V": [0.0, 0.0, -0.1], "spread": [1.9, 4.1, 5.4]}}, "reactions": [{"equation": "O–H* + HfCl₄ → O–HfCl₃* + HCl"}, {"equation": "O–[C₄H₁₂NSi]* + HfCl₄ → O–HfCl₃* + [C₄H₁₂NSi]Cl, where the inhibitor's group is in square brackets", "vibrations": "estimated", "over_its_transition_state_from_the_bound_molecule": {"log10_prefactor_per_second_at_250_C": 13.1, "log10_rate_constant_per_second": {"r²SCAN+rVV10": [-12.3, -7.4, -4.1], "rev-vdW-DF2": [-9.8, -5.4, -2.5], "optB88-vdW": [-10.2, -5.7, -2.7], "HSE06-D3(BJ)": [-13.0, -8.0, -4.6], "ωB97M-V": [-12.3, -7.5, -4.2], "spread": [3.2, 2.6, 2.1]}}, "log10_rate_per_site_per_second_if_it_were_the_only_reaction": {"r²SCAN+rVV10": [-12.3, -7.6, -5.9], "rev-vdW-DF2": [-11.7, -9.5, -8.0], "optB88-vdW": [-10.2, -7.3, -6.1], "HSE06-D3(BJ)": [-13.0, -8.0, -5.3], "ωB97M-V": [-12.3, -7.5, -4.3], "spread": [2.8, 2.2, 3.7]}}]}}, "on_the_layer_with_one_molecule_missing": {"the_layer_alone": {"room_above_the_roomiest_site_Å": 4.9, "gap_eV": {"r²SCAN+rVV10": 3.9, "HSE06-D3(BJ)": 4.78}, "band_edges_from_the_vacuum_eV": {"r²SCAN+rVV10": {"highest_filled": -5.75, "lowest_empty": -1.85}, "HSE06-D3(BJ)": {"highest_filled": -6.41, "lowest_empty": -1.63}}, "dipole_e_Å": -0.07}, "binding": {"doubts": ["Some of these results are doubtful; see the notes after them."], "value": {"quantity": "adsorption energy of the whole precursor, which is negative where it binds", "eV": {"r²SCAN+rVV10": -2.67, "HSE06-D3(BJ)": -2.85, "optB88-vdW": -2.5, "rev-vdW-DF2": -2.25, "ωB97M-V": -2.9}, "agreement": "The slab's 5 methods with dispersion agree on the sign, and span 0.65 eV, or 24% of r²SCAN+rVV10's value."}, "held_by": "bonding of its Hf to the face's O, bonding of its Cl to the face's Al and hydrogen bonding of its Cl to the face's H", "shortest_distances_Å": {"its Hf to the face's O": 2.21, "its Cl to the face's Al": 2.38}, "height_of_its_Hf_above_the_undisturbed_layer's_highest_heavy_atom_Å": -1.9, "bader_charge_of_the_bound_molecule_e": -0.19, "changes_among_the_surface's_own_bonds": "O69–H108 formed, and O79–H108 parted", "notes_on_the_results": {"doubts": ["A proton of the surface has already moved in the bound state, from which no path was searched, so a barrier from it is an upper limit, and a rate that waits on it a lower one."]}}, "reactions": [{"sort": "exchange of its Cl with the face's O–H", "equation": "O–H* + HfCl₄ → O–HfCl₃* + HCl", "outcome": "DFT converged a saddle, which in the learned potential leads from the whole precursor to the products. On the way in between the inhibitors, the potential found no hump that lay above both its own top of the reaction and a level 1.1 eV under the gas.", "values": [{"quantity": "energy of the saddle, from the layer and the gas apart", "eV": {"r²SCAN+rVV10": -1.67, "HSE06-D3(BJ)": -1.86, "optB88-vdW": -1.56, "rev-vdW-DF2": -1.31, "ωB97M-V": -1.93}, "agreement": "The slab's 5 methods with dispersion agree on the sign, and span 0.62 eV, or 37% of r²SCAN+rVV10's value."}, {"quantity": "barrier, from the bound precursor to the saddle", "eV": {"r²SCAN+rVV10": 1.0, "HSE06-D3(BJ)": 0.99, "optB88-vdW": 0.95, "rev-vdW-DF2": 0.94, "ωB97M-V": 0.98}, "agreement": "The slab's 5 methods with dispersion span 0.06 eV, or 6% of r²SCAN+rVV10's value."}, {"quantity": "that top less the same reaction's on the clean face, each from its own reactants apart, in its own cell and at its own best site, which needn't be the same one", "eV": {"r²SCAN+rVV10": 0.02, "HSE06-D3(BJ)": 0.02, "optB88-vdW": -0.04, "rev-vdW-DF2": 0.01, "ωB97M-V": -0.01}, "agreement": "The slab's 5 methods with dispersion lie on both sides of zero, and span 0.06 eV."}, {"quantity": "reaction energy with all the products on the surface, from the layer and the gas apart", "eV": {"r²SCAN+rVV10": -1.77, "HSE06-D3(BJ)": -1.96, "optB88-vdW": -1.65, "rev-vdW-DF2": -1.42, "ωB97M-V": -1.99}, "agreement": "The slab's 5 methods with dispersion agree on the sign, and span 0.57 eV, or 32% of r²SCAN+rVV10's value."}, {"quantity": "reaction energy with its last product in the gas, from the layer and the gas apart", "eV": {"r²SCAN+rVV10": -1.48, "HSE06-D3(BJ)": -1.73, "optB88-vdW": -1.38, "rev-vdW-DF2": -1.21, "ωB97M-V": -1.74}, "agreement": "The slab's 5 methods with dispersion agree on the sign, and span 0.53 eV, or 36% of r²SCAN+rVV10's value."}], "states": [{"state": "the reaction's top", "energy_eV": -1.67, "lengths_Å": {"H104–Cl130": 1.29, "Hf129–O71": 2.1, "O103–H104": 3.75, "H102–O103": 0.96, "Hf129–Cl130": 3.07, "O71–H102": 2.33}, "height_of_its_Hf_above_the_undisturbed_layer's_highest_heavy_atom_Å": -2.2, "other_changes_among_the_surface's_own_bonds": "O69–H108 formed, and O79–H108 parted", "bonded_neighbours_Å": {"O71": "Al88 1.83, Al89 1.87, Hf129 2.10", "H102": "O103 0.96", "O103": "H102 0.96, Al84 1.69", "H104": "Cl130 1.29", "Hf129": "O71 2.10, O106 2.16, O90 2.18, Cl132 2.39, Cl133 2.44, Cl131 2.59, Cl130 3.07", "Cl130": "H104 1.29, Hf129 3.07"}, "bader_charges_e": {"O71": -1.57, "H102": 0.61, "O103": -1.46, "H104": 0.33, "Hf129": 2.6, "Cl130": -0.3}, "gap_eV": {"r²SCAN+rVV10": 3.7, "HSE06-D3(BJ)": 4.57}, "dipole_e_Å": -0.61}, {"state": "the products on the surface", "energy_eV": -1.77, "lengths_Å": {"H104–Cl130": 1.31, "Hf129–O71": 2.08, "O103–H104": 4.32, "H102–O103": 0.96, "Hf129–Cl130": 3.08, "O71–H102": 2.24}, "height_of_its_Hf_above_the_undisturbed_layer's_highest_heavy_atom_Å": -2.2, "other_changes_among_the_surface's_own_bonds": "O69–H108 formed, and O79–H108 parted", "bonded_neighbours_Å": {"O71": "Al88 1.83, Al89 1.87, Hf129 2.08", "H102": "O103 0.96", "O103": "H102 0.96, Al84 1.70", "H104": "Cl130 1.31", "Hf129": "O71 2.08, O106 2.15, O90 2.18, Cl132 2.39, Cl133 2.48, Cl131 2.56, Cl130 3.08", "Cl130": "H104 1.31, Hf129 3.08"}, "bader_charges_e": {"O71": -1.56, "H102": 0.6, "O103": -1.46, "H104": 0.36, "Hf129": 2.61, "Cl130": -0.37}, "gap_eV": {"r²SCAN+rVV10": 3.69, "HSE06-D3(BJ)": 4.56}, "dipole_e_Å": -0.65}, {"state": "the surface without what leaves", "energy_eV": -1.48, "lengths_Å": {"Hf129–O71": 2.02, "H102–O103": 0.96, "O71–H102": 2.33}, "height_of_its_Hf_above_the_undisturbed_layer's_highest_heavy_atom_Å": -2.3, "other_changes_among_the_surface's_own_bonds": "O69–H108 formed, and O79–H108 parted", "bonded_neighbours_Å": {"O71": "Al88 1.84, Al89 1.91, Hf129 2.02", "H102": "O103 0.96", "O103": "H102 0.96, Al84 1.70", "Hf129": "O71 2.02, O106 2.14, O90 2.21, Cl133 2.36, Cl132 2.42, Cl131 2.65"}, "bader_charges_e": {"O71": -1.54, "H102": 0.6, "O103": -1.46, "Hf129": 2.6}, "gap_eV": {"r²SCAN+rVV10": 3.71, "HSE06-D3(BJ)": 4.58}, "dipole_e_Å": -0.68}], "positions_Å": {"the reaction's top": "O71 9.01 6.60 16.01; Al84 8.02 10.59 15.70; Al88 9.92 6.98 14.47; Al89 7.56 5.69 15.28; O90 8.68 4.17 15.49; H102 8.44 8.64 16.98; O103 8.36 9.60 17.03; H104 8.34 6.92 19.65; O106 10.07 2.95 17.07; Hf129 9.54 5.02 17.30; Cl130 9.39 7.46 19.15; Cl131 6.99 5.35 17.62; Cl132 11.84 5.64 17.49; Cl133 9.37 4.21 19.59"}}, {"sort": "an attack across the Si–O bond that anchors the inhibitor", "equation": "O–[C₄H₁₂NSi]* + HfCl₄ → O–HfCl₃* + [C₄H₁₂NSi]Cl", "outcome": "DFT converged a saddle. On the way in between the inhibitors, the potential found no hump that lay above both its own top of the reaction and a level 1.1 eV under the gas.", "doubts": ["Some of these results are doubtful; see the notes after them."], "values": [{"quantity": "energy of the saddle, from the layer and the gas apart", "eV": {"r²SCAN+rVV10": 0.0, "HSE06-D3(BJ)": -0.1, "optB88-vdW": -0.08, "rev-vdW-DF2": 0.16, "ωB97M-V": -0.18}, "agreement": "The slab's 5 methods with dispersion disagree on the sign, and span 0.34 eV."}, {"quantity": "barrier, from the bound precursor to the saddle", "eV": {"r²SCAN+rVV10": 2.67, "HSE06-D3(BJ)": 2.75, "optB88-vdW": 2.42, "rev-vdW-DF2": 2.41, "ωB97M-V": 2.72}, "agreement": "The slab's 5 methods with dispersion span 0.34 eV, or 13% of r²SCAN+rVV10's value."}, {"quantity": "reaction energy with all the products on the surface, from the layer and the gas apart", "eV": {"r²SCAN+rVV10": -0.92, "HSE06-D3(BJ)": -1.13, "optB88-vdW": -1.06, "rev-vdW-DF2": -0.85, "ωB97M-V": -1.01}, "agreement": "The slab's 5 methods with dispersion agree on the sign, and span 0.28 eV, or 30% of r²SCAN+rVV10's value."}, {"quantity": "reaction energy with its last product in the gas, from the layer and the gas apart", "eV": {"r²SCAN+rVV10": 0.16, "HSE06-D3(BJ)": 0.08, "optB88-vdW": 0.22, "rev-vdW-DF2": 0.17, "ωB97M-V": 0.09}, "agreement": "The slab's 5 methods with dispersion agree on the sign, and span 0.14 eV, or 88% of r²SCAN+rVV10's value."}], "states": [{"state": "the reaction's top", "energy_eV": 0.0, "lengths_Å": {"Si111–Cl130": 2.3, "Hf129–O109": 1.94, "Si111–O109": 2.22, "Hf129–Cl130": 2.69}, "height_of_its_Hf_above_the_undisturbed_layer's_highest_heavy_atom_Å": -1.8, "bonded_neighbours_Å": {"O109": "Al73 1.88, Hf129 1.94, Si111 2.22", "Si111": "N121 1.77, C112 1.88, C116 1.88, O109 2.22, Cl130 2.30", "Hf129": "O109 1.94, O76 2.62, Cl133 2.35, Cl131 2.38, Cl132 2.40, Cl130 2.69", "Cl130": "Si111 2.30, Hf129 2.69"}, "bader_charges_e": {"O109": -1.43, "Si111": 2.95, "Hf129": 2.5, "Cl130": -0.74}, "gap_eV": {"r²SCAN+rVV10": 4.17, "HSE06-D3(BJ)": 5.23}, "dipole_e_Å": -0.43}, {"state": "the products on the surface", "energy_eV": -0.92, "lengths_Å": {"Si111–Cl130": 2.09, "Hf129–O109": 1.85, "Si111–O109": 5.54, "Hf129–Cl130": 4.17}, "height_of_its_Hf_above_the_undisturbed_layer's_highest_heavy_atom_Å": -1.4, "bonded_neighbours_Å": {"O109": "Al73 1.84, Hf129 1.85", "Si111": "N121 1.75, C112 1.84, C116 1.85, Cl130 2.09", "Hf129": "O109 1.85, Cl133 2.33, Cl131 2.34, Cl132 2.36", "Cl130": "Si111 2.09"}, "bader_charges_e": {"O109": -1.36, "Si111": 3.01, "Hf129": 2.45, "Cl130": -0.8}, "gap_eV": {"r²SCAN+rVV10": 4.19, "HSE06-D3(BJ)": 5.1}, "dipole_e_Å": -0.22}, {"state": "the surface without what leaves", "energy_eV": 0.16, "lengths_Å": {"Hf129–O109": 1.86}, "height_of_its_Hf_above_the_undisturbed_layer's_highest_heavy_atom_Å": -1.5, "bonded_neighbours_Å": {"O109": "Al73 1.83, Hf129 1.86", "Hf129": "O109 1.86, Cl133 2.32, Cl131 2.34, Cl132 2.36"}, "bader_charges_e": {"O109": -1.37, "Hf129": 2.45}, "gap_eV": {"r²SCAN+rVV10": 4.43, "HSE06-D3(BJ)": 5.55}, "dipole_e_Å": -0.64}], "notes_on_the_results": {"doubts": ["Its saddle wasn't followed down to the reactants and the products."]}}], "not_searched": ["The clean face's reaction HfCl₄ → HfCl₃* + Cl* wasn't searched here."], "rates": {"celsius": [150, 250, 350], "gas_pressure_Pa": 10, "log10_collisions_with_a_site_per_second": [4.2, 4.1, 4.1], "the_whole_molecule": {"vibrations": "estimated", "entropy_of_adsorption_J_per_mol_K_at_250_C_and_1_bar": -175, "desorption": {"log10_prefactor_per_second_at_250_C": 17.0, "arrhenius_activation_energy_eV_at_250_C": {"r²SCAN+rVV10": 2.59, "rev-vdW-DF2": 2.17, "optB88-vdW": 2.42, "HSE06-D3(BJ)": 2.77, "ωB97M-V": 2.82}, "log10_rate_constant_per_second": {"r²SCAN+rVV10": [-13.8, -7.9, -3.9], "rev-vdW-DF2": [-8.9, -3.9, -0.5], "optB88-vdW": [-11.8, -6.3, -2.6], "HSE06-D3(BJ)": [-16.0, -9.6, -5.4], "ωB97M-V": [-16.6, -10.1, -5.8], "spread": [7.7, 6.2, 5.3]}}, "log10_share_of_sites_taken_if_it_did_not_react": {"r²SCAN+rVV10": [0.0, 0.0, 0.0], "rev-vdW-DF2": [0.0, 0.0, 0.0], "optB88-vdW": [0.0, 0.0, 0.0], "HSE06-D3(BJ)": [0.0, 0.0, 0.0], "ωB97M-V": [0.0, 0.0, 0.0], "spread": [0.0, 0.0, 0.0]}}, "reactions": [{"equation": "O–H* + HfCl₄ → O–HfCl₃* + HCl", "vibrations": "from the clean face and estimated", "over_its_transition_state_from_the_bound_molecule": {"log10_prefactor_per_second_at_250_C": 13.1, "arrhenius_activation_energy_eV_at_250_C": {"r²SCAN+rVV10": 0.99, "rev-vdW-DF2": 0.93, "optB88-vdW": 0.94, "HSE06-D3(BJ)": 0.98, "ωB97M-V": 0.97}, "log10_rate_constant_per_second": {"r²SCAN+rVV10": [1.3, 3.6, 5.1], "rev-vdW-DF2": [2.0, 4.1, 5.6], "optB88-vdW": [2.0, 4.1, 5.5], "HSE06-D3(BJ)": [1.5, 3.7, 5.2], "ωB97M-V": [1.6, 3.8, 5.3], "spread": [0.7, 0.5, 0.5]}}, "log10_reverse_rate_constant_per_second": {"r²SCAN+rVV10": [11.5, 11.8, 11.9], "rev-vdW-DF2": [11.5, 11.7, 11.9], "optB88-vdW": [11.6, 11.8, 12.0], "HSE06-D3(BJ)": [11.6, 11.8, 12.0], "ωB97M-V": [12.0, 12.2, 12.3], "spread": [0.5, 0.5, 0.4]}, "desorption_of_its_by_product": {"log10_prefactor_per_second_at_250_C": 14.5, "arrhenius_activation_energy_eV_at_250_C": {"r²SCAN+rVV10": 0.21, "optB88-vdW": 0.19, "ωB97M-V": 0.17}, "log10_rate_constant_per_second": {"r²SCAN+rVV10": [12.1, 12.6, 12.9], "rev-vdW-DF2": ["at once", "at once", "at once"], "optB88-vdW": [12.2, 12.7, 13.0], "HSE06-D3(BJ)": [12.7, "at once", "at once"], "ωB97M-V": [12.5, 12.9, "at once"]}}, "log10_chance_that_a_colliding_molecule_reacts_before_it_leaves": {"r²SCAN+rVV10": [0.0, 0.0, 0.0], "rev-vdW-DF2": [0.0, 0.0, 0.0], "optB88-vdW": [0.0, 0.0, 0.0], "HSE06-D3(BJ)": [0.0, 0.0, 0.0], "ωB97M-V": [0.0, 0.0, 0.0], "spread": [0.0, 0.0, 0.0]}, "log10_rate_per_site_per_second_if_it_were_the_only_reaction": {"r²SCAN+rVV10": [1.2, 3.4, 4.0], "rev-vdW-DF2": [2.0, 3.8, 4.1], "optB88-vdW": [1.9, 3.8, 4.1], "HSE06-D3(BJ)": [1.5, 3.5, 4.0], "ωB97M-V": [1.5, 3.6, 4.0], "spread": [0.8, 0.4, 0.1]}}, {"equation": "O–[C₄H₁₂NSi]* + HfCl₄ → O–HfCl₃* + [C₄H₁₂NSi]Cl, where the inhibitor's group is in square brackets", "vibrations": "estimated", "over_its_transition_state_from_the_bound_molecule": {"log10_prefactor_per_second_at_250_C": 13.1, "log10_rate_constant_per_second": {"r²SCAN+rVV10": [-19.2, -13.1, -8.8], "rev-vdW-DF2": [-16.2, -10.6, -6.8], "optB88-vdW": [-16.3, -10.7, -6.8], "HSE06-D3(BJ)": [-20.2, -13.8, -9.5], "ωB97M-V": [-19.8, -13.6, -9.3], "spread": [4.0, 3.2, 2.7]}}, "log10_rate_per_site_per_second_if_it_were_the_only_reaction": {"r²SCAN+rVV10": [-19.2, -13.1, -8.8], "rev-vdW-DF2": [-16.2, -10.6, -6.8], "optB88-vdW": [-16.3, -10.7, -6.8], "HSE06-D3(BJ)": [-20.2, -13.8, -9.5], "ωB97M-V": [-19.8, -13.6, -9.3], "spread": [4.0, 3.2, 2.7]}}]}}, "run_times": ["annealing of the layer with the learned potential PET-MAD and D3(BJ), 2 runs (128 to 145 atoms): 451 to 628 s each on 16 vCPUs (AMD EPYC, Intel Xeon).", "search for the precursor's poses on the layer with the learned potential PET-MAD and D3(BJ), 2 runs (133 to 150 atoms): 1,164 to 1,189 s each on 16 vCPUs (AMD EPYC).", "search for the precursor's reaction in the layer with the learned potential PET-MAD and D3(BJ), 4 runs (133 to 150 atoms): 3,193 to 5,168 s each on 16 vCPUs (AMD EPYC, Intel Xeon).", "r²SCAN+rVV10 relaxation of a molecule in the DFT code, with the learned potential PET-MAD choosing the steps, 4 runs (2 to 19 atoms): 15 to 63 s each on 8 vCPUs (AMD EPYC).", "r²SCAN+rVV10 single point of a molecule in the DFT code, with a search for lower electronic states, 4 runs (2 to 19 atoms): 16 to 57 s each on 8 vCPUs (AMD EPYC).", "r²SCAN+rVV10 relaxation, with the learned potential PET-MAD choosing the steps, 23 runs (114 to 150 atoms): 29 to 273 s each on 16 vCPUs (AMD EPYC, Intel Xeon).", "anneals by molecular dynamics, and relaxations with a learned potential, and not DFT, 6 runs (133 to 150 atoms): 55 to 164 s each on one shared H100.", "r²SCAN+rVV10 single point, with a search for lower electronic states, 16 runs (114 to 150 atoms): 66 to 296 s each on 16 vCPUs (AMD EPYC, Intel Xeon).", "r²SCAN+rVV10 held relaxation, with the learned potential PET-MAD choosing the steps, 3 runs (150 atoms): 56 to 168 s each on 16 vCPUs (AMD EPYC).", "r²SCAN+rVV10 search for a saddle in the DFT code, with the learned potential PET-MAD choosing the steps, 4 runs (133 to 150 atoms): 74 to 208 s each on 16 vCPUs (AMD EPYC).", "rev-vdW-DF2 single point, with a search for lower electronic states, 2 runs (128 to 145 atoms): 52 to 54 s each on 16 vCPUs (AMD EPYC).", "optB88-vdW single point, with a search for lower electronic states, 2 runs (128 to 145 atoms): 32 to 51 s each on 16 vCPUs (AMD EPYC).", "HSE06-D3(BJ) single point, with a search for lower electronic states, 2 runs (128 to 145 atoms): 15 to 18 s each on one H200.", "ωB97M-V single point, with a search for lower electronic states, 2 runs (128 to 145 atoms): 24 to 28 s each on one H200.", "rev-vdW-DF2 single point of a molecule in the DFT code, with a search for lower electronic states, 4 runs (2 to 19 atoms): 15 to 25 s each on 8 vCPUs (AMD EPYC).", "optB88-vdW single point of a molecule in the DFT code, with a search for lower electronic states, 4 runs (2 to 19 atoms): 11 to 25 s each on 8 vCPUs (AMD EPYC).", "HSE06-D3(BJ) single point of a molecule in the DFT code, with a search for lower electronic states, 3 runs (2 to 19 atoms): 14 to 36 s each on 8 vCPUs (AMD EPYC).", "ωB97M-V single point of a molecule in the DFT code, with a search for lower electronic states, 3 runs (2 to 19 atoms): 35 to 170 s each on 8 vCPUs (AMD EPYC, Intel Xeon).", "rev-vdW-DF2 single points on 7 structures in the DFT code, with a search for lower electronic states, 2 runs (133 to 150 atoms): 471 to 1,105 s each on 16 vCPUs (AMD EPYC, Intel Xeon).", "optB88-vdW single points on 7 structures in the DFT code, with a search for lower electronic states, 2 runs (133 to 150 atoms): 381 to 1,647 s each on 16 vCPUs (AMD EPYC, Intel Xeon).", "HSE06-D3(BJ) single points on 7 structures in the DFT code, with a search for lower electronic states (150 atoms): 2,581 s on 16 vCPUs (Intel Xeon).", "ωB97M-V single points on 7 structures in the DFT code, with a search for lower electronic states (150 atoms): 4,224 s on 16 vCPUs (AMD EPYC).", "HSE06-D3(BJ) single point of a molecule in the DFT code, with a search for lower electronic states (19 atoms): 16 s on one H200.", "ωB97M-V single point of a molecule in the DFT code, with a search for lower electronic states (19 atoms): 14 s on one H200.", "HSE06-D3(BJ) single points on 7 structures in the DFT code, with a search for lower electronic states (133 atoms): 96 s on one H200.", "ωB97M-V single points on 7 structures in the DFT code, with a search for lower electronic states (133 atoms): 161 s on one H100."]}